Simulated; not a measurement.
{"formula": "Sr4CeHfO8", "space_group": "P2/m", "property": "refractive index and optical absorption", "method": {"name": "r²SCAN by independent particles, moved to HSE06's gap, without excitons, local fields, phonons or spin–orbit coupling", "program": "dft", "known_error": "In our tests on 54 crystals with direct gaps over 1.2 eV, it missed the refractive index measured below the gap by 3% on average, while Abbe numbers were about a quarter too high, and absorption near the edge was often only half the measured."}, "notes": ["r²SCAN misplaces the f levels of Ce, so the transitions from or to them are unreliable.", "The onsets share the error of HSE06's gap. In our three tests on gaps that end in an empty f level, HSE06 without spin–orbit coupling lay 0 to 1.1 eV above the measured optical gap.", "Coordinates of k are in the reciprocal axes of the conventional cell.", "The remaining notes are on the crystal's structure and ground state.", "The gap in r²SCAN is typically 20 to 30% too narrow, by our tests."], "structure": {"cell": {"a": 6.088, "b": 3.475, "c": 10.329, "beta": 90.8}, "sites": [["Sr", "2m", 0.0668, 0, 0.3265], ["Sr", "2m", 0.4351, 0, 0.8138], ["Ce", "1b", 0, 0.5, 0], ["Hf", "1h", 0.5, 0.5, 0.5], ["O", "2m", 0.232, 0, 0.0443], ["O", "2m", 0.2917, 0, 0.545], ["O", "2n", 0.1365, 0.5, 0.803], ["O", "2n", 0.3634, 0.5, 0.3175]], "relaxed_in": "r²SCAN", "starting_structure": "a calculated one, made by putting other elements into a structure from the Materials Project or the Crystallography Open Database and relaxing it with the learned potential PET-OMat"}, "values": {"refractive_index_at_long_wavelengths": 1.89, "electronic_permittivity": 3.58, "refractive_index_at_589_nm": 1.92, "refractive_index_at_589_nm_by_polarisation": {"at 11° from a": 1.9, "at 11° from c": 1.92, "along b": 1.95}, "birefringence_at_long_wavelengths": 0.047, "birefringence_at_589_nm": 0.053, "abbe_number": 39, "onset_of_direct_absorption_at_1_per_μm_eV": 4.64, "onset_above_band_gap_eV": 0.29, "onset_of_direct_absorption_at_10_per_μm_eV": 5.21, "direct_absorption_at_589_nm_per_μm": 0, "efficiency_of_an_ideal_solar_cell_0.5_μm_thick_by_direct_absorption_percent": 0.0}, "ground_state": {"method": "r²SCAN", "program": "dft", "energy_above_hull_meV_per_atom": 39, "magnetic_order": "none"}, "notes_on_the_results": {"notes": ["Every transition is moved up by 1.69 eV, which makes the least direct gap 4.35 eV, as in HSE06. That is also its band gap, to within 0.02 eV.", "The transition across r²SCAN's least direct gap, at the zone-boundary point k = (0.5, 0, −0.5), is forbidden or nearly so: its Kane energy 2|p|²/m is under 0.01 eV. The first transition at that point whose mean Kane energy is 1 eV or more lies 2.49 eV higher.", "Some polarisation reaches 1 per μm at 4.60 eV, and at 4.75 eV all of them do, a spread of 0.14 eV. The first polarisation lies at 39° from a and the last at 44° from c, 84° apart.", "Up to 11 eV, the mean ε₂, smoothed by 0.1 eV, has peaks of 2.2 at 6.6 eV and 3.7 at 9.1 eV.", "Spin–orbit coupling, which is left out, narrows the band gap by 0.13 eV, but hardly changes the least direct one."]}, "run_times": {"this_property": ["HSE06 single point (14 atoms, 48 k-points): 58 s on 16 vCPUs (Intel Xeon).", "r²SCAN single point with independent-particle optics (14 atoms, 72 k-points, 146 bands, k·p interpolation between the k-points): 2.5 min on 4 vCPUs (Intel Xeon).", "r²SCAN single point with independent-particle optics (14 atoms, 72 k-points, 1 k-point for the optics, 61 empty bands): 54 s on 4 vCPUs (Intel Xeon).", "Together these used 29 vCPU-minutes."]}}